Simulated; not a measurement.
{"material": "Fm-3m HoAs(100) on Pm-3m FeNi₃(100)", "family": "joints between two conductors", "design": {"substrate": "FeNi3", "film": "HoAs", "fit": 1}, "method": "One abrupt interface between two stoichiometric slabs in vacuum, at 0 K, with the film strained to the substrate. Indices are on the axes of each space group's standard setting. Each crystal was relaxed beforehand in r²SCAN+rVV10 in VASP. The learned potential PET-MAD ranked its faces and endings, and with D3 chose the arrangement, and but for magnetic metals and some other magnets set the film's thinning and inner displacements and each slab's far face, which DFT holds as they are. r²SCAN+rVV10 in our DFT code (PAW, 480 eV, dipole correction) relaxed up to 6 Å on each side of the interface, and the same atoms of each slab alone, for up to three pairs of endings. The values are those of the pair with the highest work of separation less the cost of its two cuts, which is the potential's less what the bare slabs gain in DFT.", "check_against_measurements": {"summary": "The works were compared with published values for 30 pairs. The 6 pairs of solid elements, whose values rest on estimated surface energies, were 0.27 J/m² off (root mean square), but the 24 of a metal on a carbide, nitride or boride, mostly measured as liquid drops and then raised by 28% (the median by which the solid metals' calculated surface energies exceed their liquids' measured surface tensions), were 1.3 J/m² too high on average, and their differences hardly beat predicting none (1.15 against 1.26 J/m²). The work functions of 41 faces, nearly all of elements, were 0.31 eV off, and 0.11 eV too low on average. Works between other compounds, and the distance, are unchecked. About a fifth of the library was added after this comparison: most of its magnets, ordered alloys and semimetals, every crystal of over 24 atoms, and those with Pr, Nd or a noble gas.", "properties": {"work of separation": {"bar": "missed, with an error in a change of 1.18 J/m², against a bar of 0.45 and 1.44 for predicting no change", "least_change_taken_as_resolved": "1.45 J/m²"}, "contact potential": {"bar": "missed, with an error in a change of 0.41 eV, against a bar of 0.30 and 0.82 for predicting no change", "least_change_taken_as_resolved": "0.45 eV"}}}, "known_limit": "Where our DFT code holds a lanthanide's 4f shell in the core, it uses pslibrary's PAW files with an added f projector. That projector was set by agreement with VASP, so a repeat in VASP isn't wholly independent.", "warnings": ["The 4f electrons of Ho are held in the core, as for a trivalent atom, by pslibrary's PAW files with an added f projector that was set by agreement with VASP.", "Nothing tests how far the two crystals would react in time, or whether this interface could be grown. Other faces, endings or oxygen contents can give very different values."], "caution": "Some of these results are doubtful; see the notes after them.", "substrate": {"formula": "FeNi3", "space_group": "Pm-3m", "lattice_lengths_A": [3.505, 3.505, 3.505], "face": "(100)", "cells_in_the_ending": 1, "outer_planes_before_relaxing": "Ni₂, FeNi at 1.8 Å", "on_the_relaxed_bare_face": "each element's outermost atom lies at a depth of 0.0 Å for Ni and 1.6 Å for Fe", "bare_work_function_eV": 4.81}, "film": {"formula": "HoAs", "space_group": "Fm-3m", "lattice_lengths_A": [5.763, 5.763, 5.763], "face": "(100)", "cells_in_the_ending": 1, "outer_planes_before_relaxing": "HoAs, HoAs at 2.9 Å", "on_the_relaxed_bare_face": "each element's outermost atom lies at a depth of 0.0 Å for As and 0.2 Å for Ho", "note": "The lattice lengths are the unstrained crystal's, and the bare levels the strained film's.", "bare_work_function_eV": 3.99}, "fit": "4 cells of HoAs(100) on 5 of FeNi₃(100), with [01-1] along [012], in 61.4 Å² and 112 atoms; the film is strained by −3.9% and −3.9% in the plane and +1.0% along its normal", "values": {"work_of_separation_J_per_m2": 2.59, "shortest_distance_across_A": 2.33, "contact_potential_eV": -0.82}, "standard_errors": {"work_of_separation_J_per_m2": 0.19, "contact_potential_eV": 0.03, "shortest_distance_across_A": 0.01}, "definitions": {"work_of_separation_J_per_m2": "The energy to part the interface into two relaxed slabs, with the film still strained.", "shortest_distance_across_A": "The shortest distance between an atom of the substrate and one of the film.", "contact_potential_eV": "The film's work function less the substrate's, on the bare faces that join.", "standard_errors": "Rough allowances for tied endings, a field in a slab, charge in r²SCAN's bands or a semimetal's gap on the k-mesh. They aren't statistical, and leave out the method's own error."}, "search": ["the learned potential PET-MAD, with D3's dispersion, relaxed 32 placings of 2 pairs of endings, and has a work of separation of 2.59 J/m² for this one", "FeNi₃ ends, before relaxing and in one cell of its face, in Ni₂, FeNi at 1.8 Å", "HoAs ends, before relaxing and in one cell of its face, in HoAs, HoAs at 2.9 Å", "the potential has no spin, and was given Cr in place of Fe and Y in place of Ho", "in the search, ferromagnetic FeNi₃ kept its bulk's structure throughout"], "other_endings": ["in the same DFT with FeNi₃ ending in FeNi, Ni₂ at 1.8 Å, which ranks 0.42 J/m² behind: contact potential −0.88 eV and work of separation 2.21 J/m², with a bare work function of 4.86 eV for FeNi₃ and As–Ni nearest across (its joined cell's furthest atom, of As, moved 0.56 Å)", "another pair of endings ties with the first, in this ranking or in the potential's alone, so its values could have come first"], "bonding": "shortest distance across 2.33 Å (As–Ni, the film's atom first); contacts within 1.17 times their covalent radii and 0.7 Å of both atoms' shortest: As–Ni 16.3 per nm² at 2.33–2.53 Å, Ho–Ni 13.0 per nm² at 2.75–2.76 Å", "structure": {"cell_A": [[3.505, 7.009, 0.0], [-7.009, 3.505, 0.0], [0.0, 0.0, 38.4]], "symbols": "Fe Ni Ni Ni Fe Ni Ni Ni Fe Ni Ni Ni Fe Ni Ni Ni Fe Ni Ni Ni Fe Ni Ni Ni Fe Ni Ni Ni Fe Ni Ni Ni Fe Ni Ni Ni Fe Ni Ni Ni Fe Ni Ni Ni Fe Ni Ni Ni Fe Ni Ni Ni Fe Ni Ni Ni Fe Ni Ni Ni Fe Ni Ni Ni Fe Ni Ni Ni Fe Ni Ni Ni Fe Ni Ni Ni Fe Ni Ni Ni Ho As Ho As Ho As Ho As Ho As Ho As Ho As Ho As Ho As Ho As Ho As Ho As Ho As Ho As Ho As Ho As", "substrate_atoms": 80, "positions_from_the_learned_potential_A": [[-3.5, 3.5, 7.46], [-1.75, 5.26, 7.46], [-3.5, 5.26, 9.21], [-1.75, 3.5, 9.21], [-3.5, 3.5, 10.96], [-1.75, 5.26, 10.96], [-3.5, 5.26, 12.71], [-1.75, 3.5, 12.71], [-3.5, 3.5, 14.47], [-1.75, 5.26, 14.47], [-3.5, 5.26, 16.22], [-1.75, 3.5, 16.22], [-3.5, 3.5, 17.97], [-1.75, 5.26, 17.97], [-3.5, 5.26, 19.72], [-1.75, 3.5, 19.72], [-3.5, 7.01, 7.46], [-1.75, 8.76, 7.46], [-3.5, 8.76, 9.21], [-1.75, 7.01, 9.21], [-3.5, 7.01, 10.96], [-1.75, 8.76, 10.96], [-3.5, 8.76, 12.71], [-1.75, 7.01, 12.71], [-3.5, 7.01, 14.47], [-1.75, 8.76, 14.47], [-3.5, 8.76, 16.22], [-1.75, 7.01, 16.22], [-3.5, 7.01, 17.97], [-1.75, 8.76, 17.97], [-3.5, 8.76, 19.72], [-1.75, 7.01, 19.72], [0.0, 0.0, 7.46], [-5.26, 5.26, 7.46], [-0.0, 1.75, 9.21], [-5.26, 3.5, 9.21], [0.0, 0.0, 10.96], [-5.26, 5.26, 10.96], [-0.0, 1.75, 12.71], [-5.26, 3.5, 12.71], [0.0, 0.0, 14.47], [-5.26, 5.26, 14.47], [-0.0, 1.75, 16.22], [-5.26, 3.5, 16.22], [0.0, 0.0, 17.97], [-5.26, 5.26, 17.97], [-0.0, 1.75, 19.72], [-5.26, 3.5, 19.72], [-0.0, 3.5, 7.46], [1.75, 5.26, 7.46], [0.0, 5.26, 9.21], [1.75, 3.5, 9.21], [-0.0, 3.5, 10.96], [1.75, 5.26, 10.96], [0.0, 5.26, 12.71], [1.75, 3.5, 12.71], [-0.0, 3.5, 14.47], [1.75, 5.26, 14.47], [0.0, 5.26, 16.22], [1.75, 3.5, 16.22], [-0.0, 3.5, 17.97], [1.75, 5.26, 17.97], [0.0, 5.26, 19.72], [1.75, 3.5, 19.72], [-0.0, 7.01, 7.46], [-1.75, 1.75, 7.46], [0.0, 8.76, 9.21], [1.75, 7.01, 9.21], [-0.0, 7.01, 10.96], [-1.75, 1.75, 10.96], [0.0, 8.76, 12.71], [1.75, 7.01, 12.71], [-0.0, 7.01, 14.47], [-1.75, 1.75, 14.47], [0.0, 8.76, 16.22], [1.75, 7.01, 16.22], [-0.0, 7.01, 17.97], [-1.75, 1.75, 17.97], [0.0, 8.76, 19.72], [1.75, 7.01, 19.72], [-5.27, 3.51, 30.77], [2.62, 6.14, 30.94], [2.62, 6.13, 27.94], [-5.27, 3.51, 27.91], [-5.27, 3.51, 24.97], [2.62, 6.14, 25.02], [2.61, 6.13, 22.16], [-5.27, 3.51, 22.1], [-3.51, 7.01, 30.77], [0.87, 2.63, 30.94], [0.87, 2.63, 27.94], [-3.51, 7.01, 27.91], [-3.52, 7.01, 25.01], [0.86, 2.63, 25.02], [0.88, 2.63, 22.16], [-3.51, 7.01, 21.57], [-1.76, 1.75, 30.77], [-0.88, 7.89, 30.94], [-0.88, 7.89, 27.94], [-1.76, 1.75, 27.91], [-1.76, 1.76, 25.04], [-0.89, 7.89, 25.02], [-0.9, 7.9, 22.16], [-1.76, 1.75, 21.42], [-0.01, 5.26, 30.77], [-2.64, 4.38, 30.94], [-2.64, 4.38, 27.94], [-0.01, 5.26, 27.91], [-0.01, 5.26, 24.97], [-2.64, 4.39, 25.02], [-2.63, 4.39, 22.16], [-0.01, 5.27, 22.1]], "relaxed_positions_A": [[-3.5, 3.5, 7.46], [-1.75, 5.26, 7.46], [-3.5, 5.26, 9.21], [-1.75, 3.5, 9.21], [-3.5, 3.5, 10.96], [-1.75, 5.26, 10.96], [-3.5, 5.26, 12.71], [-1.75, 3.5, 12.71], [-3.5, 3.5, 14.47], [-1.75, 5.26, 14.47], [-3.51, 5.25, 16.22], [-1.75, 3.51, 16.21], [-3.52, 3.52, 18.01], [-1.74, 5.23, 17.98], [-3.52, 5.27, 19.68], [-1.74, 3.5, 19.67], [-3.5, 7.01, 7.46], [-1.75, 8.76, 7.46], [-3.5, 8.76, 9.21], [-1.75, 7.01, 9.21], [-3.5, 7.01, 10.96], [-1.75, 8.76, 10.96], [-3.5, 8.76, 12.71], [-1.75, 7.01, 12.71], [-3.5, 7.01, 14.47], [-1.75, 8.76, 14.47], [-3.5, 8.76, 16.22], [-1.75, 7.01, 16.22], [-3.5, 7.01, 17.95], [-1.73, 8.77, 17.98], [-3.49, 8.75, 19.68], [-1.77, 6.99, 19.68], [0.0, 0.0, 7.46], [-5.26, 5.26, 7.46], [0.0, 1.75, 9.21], [-5.26, 3.5, 9.21], [0.0, 0.0, 10.96], [-5.26, 5.26, 10.96], [0.0, 1.75, 12.71], [-5.26, 3.5, 12.71], [0.0, 0.0, 14.47], [-5.26, 5.26, 14.47], [0.0, 1.75, 16.21], [-5.26, 3.5, 16.22], [0.01, -0.02, 18.01], [-5.28, 5.25, 17.98], [-0.01, 1.74, 19.67], [-5.26, 3.5, 19.8], [0.0, 3.5, 7.46], [1.75, 5.26, 7.46], [0.0, 5.26, 9.21], [1.75, 3.5, 9.21], [0.0, 3.5, 10.96], [1.75, 5.26, 10.96], [0.0, 5.26, 12.71], [1.75, 3.5, 12.71], [0.0, 3.5, 14.47], [1.75, 5.26, 14.47], [0.0, 5.26, 16.22], [1.75, 3.51, 16.22], [0.02, 3.52, 18.01], [1.74, 5.28, 17.98], [0.0, 5.26, 19.8], [1.77, 3.52, 19.68], [0.0, 7.01, 7.46], [-1.75, 1.75, 7.46], [0.0, 8.76, 9.21], [1.75, 7.01, 9.21], [0.0, 7.01, 10.96], [-1.75, 1.75, 10.96], [0.0, 8.76, 12.71], [1.75, 7.01, 12.71], [0.0, 7.01, 14.47], [-1.75, 1.75, 14.47], [-0.0, 8.76, 16.21], [1.75, 7.01, 16.21], [-0.02, 6.99, 18.01], [-1.75, 1.75, 17.92], [0.01, 8.77, 19.67], [1.74, 7.02, 19.67], [-5.26, 3.51, 30.72], [2.62, 6.14, 30.89], [2.62, 6.14, 27.89], [-5.26, 3.51, 27.86], [-5.26, 3.51, 24.97], [2.62, 6.14, 24.98], [2.62, 6.13, 22.13], [-5.26, 3.51, 22.13], [-3.51, 7.01, 30.72], [0.87, 2.63, 30.89], [0.87, 2.63, 27.89], [-3.51, 7.01, 27.86], [-3.51, 7.01, 25.02], [0.87, 2.63, 24.98], [0.88, 2.63, 22.13], [-3.51, 7.01, 21.51], [-1.76, 1.76, 30.72], [-0.88, 7.89, 30.89], [-0.88, 7.89, 27.89], [-1.76, 1.76, 27.86], [-1.76, 1.76, 25.05], [-0.88, 7.89, 24.98], [-0.89, 7.89, 22.13], [-1.76, 1.75, 21.42], [-0.01, 5.26, 30.72], [-2.63, 4.38, 30.89], [-2.63, 4.38, 27.89], [-0.01, 5.26, 27.86], [-0.0, 5.26, 24.97], [-2.63, 4.38, 24.98], [-2.63, 4.39, 22.13], [-0.01, 5.26, 22.13]], "largest_force_eV_per_A": 0.053}, "notes_on_the_results": {"warnings": ["HoAs has few states at its Fermi level, which its faces, strain or doping can therefore move, and it's calculated without spin–orbit coupling."]}, "run_times": ["structure search with the learned potential PET-MAD and D3 (112 atoms): 122 s on 16 vCPUs (Intel Xeon).", "r²SCAN+rVV10 relaxation of a slab in our DFT code, 5 runs (32 to 112 atoms): 43 to 719 s each on 16 vCPUs (AMD EPYC, Intel Xeon).", "r²SCAN+rVV10 single point of a slab in our DFT code, 4 runs (80 to 112 atoms): 175 to 1,144 s each on 60 vCPUs (Intel Xeon).", "r²SCAN+rVV10 single point of a slab in our DFT code (32 atoms): 59 s on 16 vCPUs (AMD EPYC).", "r²SCAN+rVV10 single point of a slab in our DFT code, with no result as it stopped with an error, 4 runs: 175 to 198 s each on 16 vCPUs (Intel Xeon)."]}